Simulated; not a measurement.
{"formula": "Na3NiO3", "space_group": "P-1", "property": "altermagnetism and spin splitting", "method": {"name": "r²SCAN+U (U = 2.4 eV on Ni)", "program": "dft", "known_error": "Its classing of a given order agreed with a second analysis for all 137 antiferromagnets in our tests, so it is as sure as the calculated order and structure."}, "notes": ["These values belong to the calculated collinear order, which may well not be the real one, and another order would have others.", "The remaining notes are on the crystal's structure and ground state.", "In our tests on oxides, the gap in r²SCAN with a U missed measured ones by 0.5 eV on average, and was about as often too wide as too narrow.", "r²SCAN+U can choose the wrong magnetic order, or give one to a crystal that really has none."], "structure": {"cell": {"a": 5.712, "b": 5.816, "c": 6.288, "alpha": 64.71, "beta": 89.17, "gamma": 85.99}, "sites": [["Na", "2i", 0.0587, 0.2697, 0.4429], ["Na", "2i", 0.1397, 0.2638, 0.9836], ["Na", "2i", 0.4364, 0.7599, 0.7448], ["Ni", "2i", 0.3719, 0.6858, 0.3131], ["O", "2i", 0.2423, 0.5948, 0.102], ["O", "2i", 0.2556, 0.9668, 0.3465], ["O", "2i", 0.3067, 0.4189, 0.629]], "relaxed_in": "r²SCAN+U (U = 2.4 eV on Ni)", "starting_structure": "a calculated one from the Materials Project"}, "values": {"is_altermagnet": false, "largest_spin_moment_within_a_sphere_μB": 1.84}, "ground_state": {"method": "r²SCAN+U", "program": "dft", "energy_above_hull_meV_per_atom": 19, "magnetic_order": "antiferromagnetic"}, "notes_on_the_results": {"notes": ["In the calculated order, spins are parallel out to 2.77 Å, and opposed in all of the Ni–Ni pairs at 4.39 Å and in none at 4.99 Å. The real crystal's pattern can be another.", "It isn't an altermagnet, since a translation takes one spin's atoms to the other's, which makes the two spins' bands the same at every k-point. None of the orders that were searched is one."]}}